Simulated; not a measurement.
{"material": "Hf on CdTe(001)", "family": "semiconductors under one contact", "design": {"semiconductor": "CdTe", "face": "(001)", "contact": "Hf"}, "name": "Hf on CdTe(001)", "semiconductor": "CdTe", "semiconductor_face": "(001)", "contact": "Hf", "contact_structure": "hcp", "contact_space_group": "P6_3/mmc", "spin": "none, so any magnetic order is left out", "terminating_element": null, "segregated_element": null, "method": "Periodic cells of alternating semiconductor and contact, each with two interfaces and its own orientation of the contact, which takes the strain. The learned potential PET-MAD chose each cell's endings and arrangement. Our DFT code then relaxed all but the semiconductor's middle in r²SCAN (PAW, 480 eV). A barrier joins r²SCAN's Fermi level to the bulk's HSE06 band edges through the electrostatic potential in that middle, with spin–orbit coupling in the valence edge. It and the interface energy are means of the cell's two interfaces. The interface energy is against the bulk semiconductor and the strained contact, whose strain energy is the learned potential's, at the chemical potentials given, which are in the middle of any range that is left free, and against the pure element for any added atoms. That with no reservoir has each cell at the potentials that favour it least, of those that the two crystals allow. A relaxation has settled once its forces are under 0.12 eV/Å and the next step promises under 0.03 eV, or once they are under 0.35 eV/Å and two steps have gained under 0.03 eV.", "check_against_measurements": {"summary": "The calculated electron barriers were compared with 84 published values, for cleanly laid metals and a few silicides on 16 semiconductors, and their difference between two semiconductors under one contact was 0.42 eV off (root mean square), or 0.38 eV without two partly finished cases. Diamond, SiC, GaN and ZnO were then set aside, as their barriers had been 0.6 to 1.2 eV off in separate checks of changing the contact, and on the other eleven it was 0.30 eV off, against 0.58 eV for predicting none, with barriers that were 0.16 eV too low on average, and nearly 0.4 eV on ZnS, ZnTe and CdTe. The difference between two contacts on one III–V crystal was worse than predicting none, and so was that between two nitrides or other such compounds on Si or Ge. On Ge, counting a later comparison, six of the seven contacts that were calculated under 0.35 eV measure 0.49 to 0.60. The ordered alloys, InAs, GaSb, AlSb, AlP, BP, BAs, BeTe, CdSe, the polar faces of CdS, compound contacts on any of these but Si and Ge, hole barriers, interface energies and the effect of changing the face are unchecked.", "properties": {"electron barrier": {"bar": "missed, with an error in a change of 0.42 eV, against a bar of 0.40 and 1.50 for predicting no change, once two partly finished cases are counted", "least_change_taken_as_resolved": "0.45 eV"}}, "failed": {"a barrier's change between two contacts on one III–V crystal": "an error in a change of 0.22 eV, against a bar of 0.40 and 0.17 for predicting no change", "a barrier's change between two nitrides or other such compounds on Si or Ge": "an error in a change of 0.36 eV, against a bar of 0.40 and 0.26 for predicting no change"}}, "notes": ["every interface is clean and at 0 K; the search lets the outer 3 to 4 Å of each crystal mix, which for a reactive metal can take up most or all of the contact, as that may be only 11 Å thick", "the search is short and can miss the lowest arrangement, and the barriers have no image lowering or band bending", "the k-mesh is shifted to leave out the zone's centre, so states at a band's very edge aren't sampled; a negative barrier means that the Fermi level lies in the band, and its size is rough", "VASP supplied the band edges' small steps from the k-mesh to the true extrema, and the spin–orbit shift"], "caution": "Some of these results are doubtful; see the notes after them.", "electron_barrier_eV": 0.34, "hole_barrier_eV": 0.9, "hse06_band_gap_eV": 1.24, "interface_energy_J_per_m2": 0.13, "interface_energy_with_no_reservoir_J_per_m2": 0.51, "values_are": "means over the cells", "cells_without_a_result": 0, "barrier_standard_error_eV": 0.17, "barrier_standard_error_is": "from the difference between a cell's two interfaces", "chemical_potentials_against_the_elements_eV": {"Cd": -0.57, "Te": -0.57, "Hf": 0.0}, "cells": [{"contact_face": "(0001)", "contact_strains_percent": [2.5, -1.3], "area_angstrom2": 107.6, "formula": "Cd35Hf85Te43", "electron_barrier_eV": 0.3, "hole_barrier_eV": 0.94, "interface_energy_J_per_m2": 0.11, "rough_electron_barriers_at_the_semiconductors_upper_and_lower_faces_from_the_field_in_its_middle_eV": [0.46, 0.15], "depth_of_the_deepest_atom_whose_bonding_differs_from_the_bulks_angstrom": 3.5, "k_mesh": [4, 2, 1], "largest_force_eV_per_angstrom": 0.055, "relaxation_settled": true, "thickest_mixed_layer_angstrom": 0.9, "contact_atoms": 85, "contact_atoms_over_3.6_angstrom_from_the_semiconductors": 60, "structure_from_the_learned_potential": {"lattice_angstrom": [[4.639, 4.639, 0.0], [-13.917, 9.278, 0.0], [-2.035, 1.874, 42.213]], "species": ["Hf", "Hf", "Hf", "Hf", "Hf", "Hf", "Hf", "Hf", "Hf", "Hf", "Hf", "Hf", "Hf", "Hf", "Hf", "Hf", "Hf", "Hf", "Hf", "Hf", "Hf", "Hf", "Hf", "Hf", "Te", "Te", "Te", "Te", "Te", "Te", "Cd", "Cd", "Cd", "Cd", "Hf", "Cd", "Te", "Te", "Te", "Te", "Te", "Cd", "Cd", "Cd", "Cd", "Cd", "Te", "Te", "Te", "Te", "Te", "Cd", "Cd", "Cd", "Cd", "Cd", "Te", "Te", "Te", "Te", "Te", "Cd", "Cd", "Cd", "Cd", "Cd", "Te", "Te", "Te", "Te", "Te", "Cd", "Cd", "Cd", "Cd", "Cd", "Te", "Te", "Te", "Te", "Te", "Cd", "Cd", "Cd", "Cd", "Cd", "Te", "Te", "Te", "Te", "Te", "Cd", "Cd", "Cd", "Cd", "Cd", "Te", "Te", "Te", "Te", "Te", "Te", "Te", "Hf", "Hf", "Hf", "Hf", "Hf", "Hf", "Hf", "Hf", "Hf", "Hf", "Hf", "Hf", "Hf", "Hf", "Hf", "Hf", "Hf", "Hf", "Hf", "Hf", "Hf", "Hf", "Hf", "Hf", "Hf", "Hf", "Hf", "Hf", "Hf", "Hf", "Hf", "Hf", "Hf", "Hf", "Hf", "Hf", "Hf", "Hf", "Hf", "Hf", "Hf", "Hf", "Hf", "Hf", "Hf", "Hf", "Hf", "Hf", "Hf", "Hf", "Hf", "Hf", "Hf", "Hf", "Hf", "Hf", "Hf", "Hf", "Hf", "Hf"], "cartesian_positions_angstrom": [[-0.047, 6.247, -15.973], [-3.081, 6.994, -15.997], [-5.434, 4.688, -15.96], [-3.825, 10.114, -15.916], [0.751, 3.143, -15.873], [-6.157, 7.801, -15.889], [-6.915, 10.914, -15.839], [3.072, 5.495, -15.836], [-9.186, 8.577, -15.834], [-2.339, 3.925, -15.869], [-12.312, 9.387, -15.782], [-10.024, 11.676, -15.758], [-4.778, 6.399, -13.57], [1.16, 4.994, -13.488], [-4.174, 3.322, -13.499], [-10.898, 8.034, -13.412], [-5.523, 9.532, -13.447], [-9.488, 13.551, -13.377], [-2.585, 8.616, -13.475], [-7.878, 7.121, -13.367], [-8.64, 10.351, -13.331], [-11.868, 11.295, -13.319], [-1.007, 2.698, -13.325], [-1.747, 5.673, -13.362], [-8.068, 12.27, -11.247], [-10.541, 9.952, -11.193], [-6.254, 5.527, -11.244], [-7.159, 8.891, -11.145], [2.538, 4.233, -11.087], [-2.694, 3.887, -11.114], [-9.594, 6.519, -10.934], [0.332, 1.384, -10.875], [-1.159, 7.282, -10.932], [-4.167, 7.812, -10.946], [-0.125, 4.48, -10.397], [-9.079, 9.439, -8.622], [-0.078, 6.531, -8.384], [-0.006, 2.463, -8.296], [-9.267, 6.769, -8.136], [-4.511, 7.361, -8.215], [-9.311, 12.022, -7.918], [-6.956, 11.586, -6.466], [-2.329, 6.943, -6.576], [-6.765, 6.931, -6.605], [2.264, 2.3, -6.489], [-2.354, 2.307, -6.594], [-11.598, 9.278, -4.92], [-2.32, 9.278, -4.92], [-6.959, 9.278, -4.92], [2.32, 4.639, -4.92], [-2.32, 4.639, -4.92], [-4.639, 9.278, -3.28], [0.0, 4.639, -3.28], [-4.639, 4.639, -3.28], [-9.278, 9.278, -3.28], [0.0, 0.0, -3.28], [-9.278, 6.959, -1.64], [0.0, 6.959, -1.64], [-4.639, 6.959, -1.64], [-9.278, 11.598, -1.64], [0.0, 2.32, -1.64], [-2.32, 6.959, 0.0], [2.32, 2.32, 0.0], [-2.32, 2.32, 0.0], [-6.959, 6.959, 0.0], [-6.959, 11.598, 0.0], [-2.32, 9.278, 1.64], [2.32, 4.639, 1.64], [-2.32, 4.639, 1.64], [-6.959, 9.278, 1.64], [-11.598, 9.278, 1.64], [0.0, 4.639, 3.28], [-9.278, 9.278, 3.28], [0.0, 0.0, 3.28], [-4.639, 4.639, 3.28], [-4.639, 9.278, 3.28], [0.0, 6.959, 4.92], [-9.278, 11.598, 4.92], [0.0, 2.32, 4.92], [-4.639, 6.959, 4.92], [-9.278, 6.959, 4.92], [2.294, 2.444, 6.497], [-6.929, 6.804, 6.632], [-6.952, 11.677, 6.509], [-2.325, 2.32, 6.518], [-2.331, 6.948, 6.626], [2.752, 4.648, 8.118], [-2.481, 4.573, 8.185], [-2.308, 9.226, 8.316], [-11.946, 9.31, 8.236], [-6.679, 9.413, 8.223], [0.13, 4.6, 8.762], [-9.314, 9.497, 8.821], [-3.02, 9.223, 11.014], [-6.525, 9.973, 11.046], [-12.075, 8.986, 11.109], [-9.616, 11.363, 11.278], [-9.064, 7.649, 11.334], [-5.549, 7.094, 11.406], [-0.302, 1.805, 11.549], [-4.472, 3.729, 11.587], [-2.205, 6.034, 11.618], [1.23, 4.9, 11.663], [-7.673, 11.489, 13.528], [-10.064, 9.263, 13.554], [-6.98, 8.348, 13.567], [-6.078, 5.194, 13.608], [3.032, 3.034, 13.638], [-4.622, 10.542, 13.582], [-3.719, 7.56, 13.627], [-0.528, 6.691, 13.81], [-2.117, 1.43, 13.832], [0.042, 3.622, 13.857], [-13.038, 9.927, 13.826], [-2.93, 4.434, 13.875], [-10.535, 7.391, 16.009], [-7.468, 6.545, 16.03], [-8.214, 9.69, 16.041], [-5.153, 8.859, 16.065], [-2.014, 8.104, 16.116], [-9.006, 12.729, 16.129], [-4.365, 5.802, 16.129], [-11.275, 10.48, 16.189], [1.846, 4.281, 16.255], [-3.549, 2.704, 16.289], [-1.232, 5.043, 16.296], [-0.461, 1.936, 16.32], [-4.584, 10.662, 18.646], [-6.126, 5.259, 18.684], [-6.9, 8.333, 18.648], [-3.796, 7.58, 18.688], [-0.698, 6.818, 18.776], [2.399, 6.031, 18.811], [-13.051, 9.875, 18.758], [-3.018, 4.492, 18.785], [0.094, 3.717, 18.807], [-10.734, 12.22, 18.744], [-7.654, 11.433, 18.659], [-9.967, 9.114, 18.671], [-10.527, 7.352, 21.194], [-7.446, 6.573, 21.181], [-8.203, 9.672, 21.199], [-5.126, 8.892, 21.181], [-2.032, 8.122, 21.226], [-3.562, 2.707, 21.299], [-0.46, 1.936, 21.314], [-4.353, 5.797, 21.23], [-1.247, 5.026, 21.294], [1.861, 4.26, 21.317], [-8.965, 12.762, 21.261], [-11.286, 10.447, 21.264], [-4.575, 10.657, 23.709], [-6.12, 5.26, 23.735], [-6.904, 8.343, 23.703], [-3.812, 7.556, 23.737], [-0.691, 6.801, 23.784], [2.417, 6.044, 23.849], [-13.045, 9.904, 23.807], [-3.03, 4.483, 23.809], [0.098, 3.718, 23.833], [-10.731, 12.225, 23.812], [-7.654, 11.438, 23.752], [-9.967, 9.12, 23.754]]}, "structure_relaxed_in_r2scan": {"lattice_angstrom": [[4.639, 4.639, 0.0], [-13.917, 9.278, 0.0], [-2.031, 1.862, 42.262]], "species": ["Hf", "Hf", "Hf", "Hf", "Hf", "Hf", "Hf", "Hf", "Hf", "Hf", "Hf", "Hf", "Hf", "Hf", "Hf", "Hf", "Hf", "Hf", "Hf", "Hf", "Hf", "Hf", "Hf", "Hf", "Te", "Te", "Te", "Te", "Te", "Te", "Cd", "Cd", "Cd", "Cd", "Hf", "Cd", "Te", "Te", "Te", "Te", "Te", "Cd", "Cd", "Cd", "Cd", "Cd", "Te", "Te", "Te", "Te", "Te", "Cd", "Cd", "Cd", "Cd", "Cd", "Te", "Te", "Te", "Te", "Te", "Cd", "Cd", "Cd", "Cd", "Cd", "Te", "Te", "Te", "Te", "Te", "Cd", "Cd", "Cd", "Cd", "Cd", "Te", "Te", "Te", "Te", "Te", "Cd", "Cd", "Cd", "Cd", "Cd", "Te", "Te", "Te", "Te", "Te", "Cd", "Cd", "Cd", "Cd", "Cd", "Te", "Te", "Te", "Te", "Te", "Te", "Te", "Hf", "Hf", "Hf", "Hf", "Hf", "Hf", "Hf", "Hf", "Hf", "Hf", "Hf", "Hf", "Hf", "Hf", "Hf", "Hf", "Hf", "Hf", "Hf", "Hf", "Hf", "Hf", "Hf", "Hf", "Hf", "Hf", "Hf", "Hf", "Hf", "Hf", "Hf", "Hf", "Hf", "Hf", "Hf", "Hf", "Hf", "Hf", "Hf", "Hf", "Hf", "Hf", "Hf", "Hf", "Hf", "Hf", "Hf", "Hf", "Hf", "Hf", "Hf", "Hf", "Hf", "Hf", "Hf", "Hf", "Hf", "Hf", "Hf", "Hf"], "cartesian_positions_angstrom": [[-0.036, 6.272, -15.972], [-3.077, 7.036, -16.002], [-5.453, 4.694, -15.965], [-3.845, 10.134, -15.924], [0.761, 3.184, -15.896], [-6.178, 7.838, -15.895], [-6.915, 10.918, -15.859], [3.06, 5.519, -15.833], [-9.198, 8.578, -15.861], [-2.349, 3.967, -15.898], [-12.333, 9.414, -15.809], [-10.042, 11.686, -15.791], [-4.758, 6.431, -13.599], [1.203, 5.006, -13.469], [-4.178, 3.375, -13.515], [-10.921, 8.036, -13.448], [-5.532, 9.54, -13.449], [-9.499, 13.56, -13.392], [-2.578, 8.656, -13.505], [-7.889, 7.141, -13.422], [-8.659, 10.358, -13.373], [-11.882, 11.274, -13.368], [-0.986, 2.708, -13.41], [-1.76, 5.693, -13.434], [-8.07, 12.241, -11.286], [-10.544, 9.938, -11.258], [-6.197, 5.488, -11.252], [-7.172, 8.877, -11.148], [2.553, 4.185, -11.061], [-2.639, 3.827, -11.16], [-9.58, 6.559, -10.954], [0.351, 1.36, -10.884], [-1.133, 7.205, -10.97], [-4.137, 7.81, -10.976], [-0.085, 4.444, -10.362], [-9.138, 9.438, -8.648], [-0.068, 6.545, -8.366], [-0.017, 2.409, -8.276], [-9.286, 6.772, -8.128], [-4.511, 7.398, -8.215], [-9.304, 12.036, -7.959], [-6.992, 11.587, -6.475], [-2.331, 6.935, -6.592], [-6.777, 6.927, -6.624], [2.291, 2.309, -6.508], [-2.372, 2.307, -6.605], [-11.598, 9.278, -4.92], [-2.32, 9.278, -4.92], [-6.959, 9.278, -4.92], [2.32, 4.639, -4.92], [-2.32, 4.639, -4.92], [-4.639, 9.278, -3.28], [0.0, 4.639, -3.28], [-4.639, 4.639, -3.28], [-9.278, 9.278, -3.28], [0.0, 0.0, -3.28], [-9.278, 6.959, -1.64], [0.0, 6.959, -1.64], [-4.639, 6.959, -1.64], [-9.278, 11.598, -1.64], [0.0, 2.32, -1.64], [-2.32, 6.959, 0.0], [2.32, 2.32, 0.0], [-2.32, 2.32, 0.0], [-6.959, 6.959, 0.0], [-6.959, 11.598, 0.0], [-2.32, 9.278, 1.64], [2.32, 4.639, 1.64], [-2.32, 4.639, 1.64], [-6.959, 9.278, 1.64], [-11.598, 9.278, 1.64], [0.0, 4.639, 3.28], [-9.278, 9.278, 3.28], [0.0, 0.0, 3.28], [-4.639, 4.639, 3.28], [-4.639, 9.278, 3.28], [0.0, 6.959, 4.92], [-9.278, 11.598, 4.92], [0.0, 2.32, 4.92], [-4.639, 6.959, 4.92], [-9.278, 6.959, 4.92], [2.296, 2.454, 6.511], [-6.938, 6.8, 6.638], [-6.955, 11.674, 6.531], [-2.327, 2.322, 6.529], [-2.345, 6.945, 6.649], [2.735, 4.654, 8.146], [-2.518, 4.568, 8.201], [-2.268, 9.225, 8.315], [-11.905, 9.324, 8.244], [-6.609, 9.403, 8.21], [0.105, 4.62, 8.723], [-9.254, 9.474, 8.777], [-3.039, 9.229, 11.048], [-6.535, 9.995, 11.072], [-12.0, 8.991, 11.169], [-9.612, 11.381, 11.284], [-9.02, 7.679, 11.331], [-5.542, 7.107, 11.381], [-0.313, 1.817, 11.595], [-4.532, 3.773, 11.574], [-2.247, 6.089, 11.604], [1.138, 4.958, 11.69], [-7.679, 11.486, 13.571], [-10.058, 9.219, 13.587], [-6.941, 8.352, 13.593], [-6.076, 5.218, 13.634], [3.043, 3.015, 13.665], [-4.621, 10.553, 13.595], [-3.721, 7.581, 13.649], [-0.545, 6.7, 13.757], [-2.124, 1.401, 13.868], [0.06, 3.613, 13.904], [-13.063, 9.927, 13.873], [-2.931, 4.438, 13.794], [-10.544, 7.392, 16.018], [-7.474, 6.558, 16.038], [-8.2, 9.689, 16.047], [-5.15, 8.876, 16.068], [-2.021, 8.132, 16.11], [-9.01, 12.719, 16.138], [-4.354, 5.818, 16.124], [-11.254, 10.492, 16.179], [1.868, 4.263, 16.255], [-3.558, 2.716, 16.237], [-1.239, 5.061, 16.251], [-0.472, 1.947, 16.339], [-4.572, 10.648, 18.677], [-6.115, 5.25, 18.713], [-6.892, 8.324, 18.682], [-3.788, 7.569, 18.714], [-0.691, 6.807, 18.787], [2.399, 6.016, 18.819], [-13.038, 9.858, 18.763], [-3.012, 4.478, 18.78], [0.101, 3.709, 18.817], [-10.728, 12.2, 18.767], [-7.644, 11.414, 18.692], [-9.957, 9.101, 18.699], [-10.52, 7.334, 21.212], [-7.435, 6.561, 21.201], [-8.196, 9.655, 21.227], [-5.116, 8.877, 21.201], [-2.017, 8.117, 21.23], [-3.549, 2.7, 21.302], [-0.454, 1.922, 21.327], [-4.336, 5.787, 21.236], [-1.238, 5.018, 21.294], [1.869, 4.25, 21.334], [-8.956, 12.75, 21.282], [-11.284, 10.427, 21.282], [-4.566, 10.646, 23.724], [-6.116, 5.252, 23.744], [-6.892, 8.329, 23.73], [-3.791, 7.552, 23.748], [-0.688, 6.8, 23.801], [2.408, 6.032, 23.846], [-13.046, 9.888, 23.807], [-3.024, 4.472, 23.811], [0.097, 3.706, 23.827], [-10.729, 12.207, 23.809], [-7.649, 11.423, 23.76], [-9.969, 9.105, 23.761]]}}, {"contact_face": "(10-10)", "contact_strains_percent": [2.5, -2.5], "area_angstrom2": 64.6, "formula": "Cd21Hf37Te27", "electron_barrier_eV": 0.38, "hole_barrier_eV": 0.86, "interface_energy_J_per_m2": 0.16, "rough_electron_barriers_at_the_semiconductors_upper_and_lower_faces_from_the_field_in_its_middle_eV": [0.68, 0.09], "k_mesh": [4, 4, 1], "largest_force_eV_per_angstrom": 0.109, "relaxation_settled": true, "thickest_mixed_layer_angstrom": 2.8, "contact_atoms": 37, "contact_atoms_over_3.6_angstrom_from_the_semiconductors": 19, "structure_from_the_learned_potential": {"lattice_angstrom": [[4.639, 4.639, 0.0], [-9.278, 4.639, 0.0], [-0.252, -1.89, 37.765]], "species": ["Hf", "Hf", "Hf", "Hf", "Hf", "Hf", "Hf", "Hf", "Te", "Hf", "Hf", "Te", "Te", "Te", "Te", "Hf", "Cd", "Cd", "Cd", "Te", "Te", "Te", "Cd", "Cd", "Cd", "Te", "Te", "Te", "Cd", "Cd", "Cd", "Te", "Te", "Te", "Cd", "Cd", "Cd", "Te", "Te", "Te", "Cd", "Cd", "Cd", "Te", "Te", "Te", "Cd", "Cd", "Cd", "Te", "Te", "Te", "Cd", "Cd", "Cd", "Te", "Te", "Te", "Hf", "Hf", "Te", "Hf", "Hf", "Hf", "Hf", "Hf", "Hf", "Hf", "Hf", "Hf", "Hf", "Hf", "Hf", "Hf", "Hf", "Hf", "Hf", "Hf", "Hf", "Hf", "Hf", "Hf", "Hf", "Hf", "Hf"], "cartesian_positions_angstrom": [[2.719, 3.708, -16.255], [0.071, 1.235, -15.797], [-5.461, 2.686, -15.718], [-3.312, 4.991, -15.619], [1.159, 5.8, -13.974], [-1.509, 3.235, -13.891], [-7.012, 4.847, -13.892], [-4.669, 7.272, -13.827], [1.419, 3.005, -13.9], [-1.741, 6.016, -13.194], [-4.382, 3.87, -12.95], [-0.721, 0.688, -12.63], [-2.7, 7.864, -11.464], [-5.944, 6.27, -11.408], [-2.131, 4.056, -11.006], [0.541, 2.948, -11.14], [0.586, 5.98, -10.976], [2.859, 4.488, -9.725], [-4.641, 4.81, -9.17], [0.029, 2.09, -8.453], [-0.02, 6.879, -8.202], [-4.66, 7.288, -8.001], [-2.271, 2.33, -6.604], [-2.298, 6.963, -6.481], [2.23, 2.283, -6.534], [-2.32, 4.639, -4.92], [-6.959, 4.639, -4.92], [2.32, 4.639, -4.92], [0.0, 0.0, -3.28], [0.0, 4.639, -3.28], [-4.639, 4.639, -3.28], [0.0, 2.32, -1.64], [0.0, 6.959, -1.64], [-4.639, 6.959, -1.64], [-2.32, 6.959, 0.0], [2.32, 2.32, 0.0], [-2.32, 2.32, 0.0], [-6.959, 4.639, 1.64], [2.32, 4.639, 1.64], [-2.32, 4.639, 1.64], [0.0, 4.639, 3.28], [-4.639, 4.639, 3.28], [0.0, 0.0, 3.28], [0.0, 6.959, 4.92], [-4.639, 6.959, 4.92], [0.0, 2.32, 4.92], [2.3, 2.4, 6.591], [-2.336, 2.132, 6.516], [-2.359, 7.058, 6.582], [2.758, 4.651, 8.287], [-6.64, 4.707, 8.124], [-2.279, 4.557, 8.111], [0.241, 4.599, 9.253], [-3.165, 4.619, 10.732], [-7.661, 4.566, 10.665], [-0.622, 6.982, 11.013], [-5.268, 7.025, 11.024], [0.244, 3.274, 12.242], [-2.952, 6.843, 12.831], [-5.43, 4.682, 12.869], [2.657, 5.677, 13.178], [-6.409, 7.449, 13.652], [-8.416, 5.029, 13.634], [-0.206, 5.867, 13.69], [-2.619, 3.866, 13.701], [-4.138, 5.925, 15.461], [-1.72, 8.119, 15.445], [-0.396, 2.602, 15.437], [1.788, 4.808, 15.845], [-1.239, 5.228, 16.432], [-4.629, 8.794, 16.437], [-3.509, 3.045, 16.512], [-7.034, 6.384, 16.377], [-2.843, 7.066, 18.243], [2.988, 6.046, 18.321], [-5.24, 4.795, 18.34], [0.587, 3.573, 18.385], [0.035, 6.507, 19.18], [-8.202, 5.253, 19.212], [-2.329, 4.185, 19.305], [-5.742, 7.72, 19.075], [-1.707, 8.22, 20.982], [-0.53, 2.504, 21.272], [-3.914, 5.999, 21.113], [1.827, 4.854, 21.055]]}, "structure_relaxed_in_r2scan": {"lattice_angstrom": [[4.639, 4.639, 0.0], [-9.278, 4.639, 0.0], [-0.241, -1.932, 37.801]], "species": ["Hf", "Hf", "Hf", "Hf", "Hf", "Hf", "Hf", "Hf", "Te", "Hf", "Hf", "Te", "Te", "Te", "Te", "Hf", "Cd", "Cd", "Cd", "Te", "Te", "Te", "Cd", "Cd", "Cd", "Te", "Te", "Te", "Cd", "Cd", "Cd", "Te", "Te", "Te", "Cd", "Cd", "Cd", "Te", "Te", "Te", "Cd", "Cd", "Cd", "Te", "Te", "Te", "Cd", "Cd", "Cd", "Te", "Te", "Te", "Cd", "Cd", "Cd", "Te", "Te", "Te", "Hf", "Hf", "Te", "Hf", "Hf", "Hf", "Hf", "Hf", "Hf", "Hf", "Hf", "Hf", "Hf", "Hf", "Hf", "Hf", "Hf", "Hf", "Hf", "Hf", "Hf", "Hf", "Hf", "Hf", "Hf", "Hf", "Hf"], "cartesian_positions_angstrom": [[2.673, 3.781, -16.303], [-0.026, 1.197, -15.72], [-5.513, 2.718, -15.731], [-3.392, 4.958, -15.61], [1.145, 5.78, -14.018], [-1.514, 3.243, -13.912], [-7.032, 4.776, -13.878], [-4.678, 7.295, -13.825], [1.455, 2.965, -13.942], [-1.782, 6.012, -13.22], [-4.387, 3.842, -12.907], [-0.744, 0.702, -12.618], [-2.71, 7.852, -11.438], [-5.977, 6.257, -11.42], [-2.088, 4.044, -11.008], [0.576, 2.922, -11.171], [0.577, 5.974, -11.002], [2.825, 4.495, -9.653], [-4.634, 4.806, -9.225], [0.068, 2.086, -8.434], [-0.007, 6.889, -8.201], [-4.627, 7.282, -8.014], [-2.25, 2.337, -6.628], [-2.278, 6.965, -6.487], [2.272, 2.28, -6.549], [-2.32, 4.639, -4.92], [-6.959, 4.639, -4.92], [2.32, 4.639, -4.92], [0.0, 0.0, -3.28], [0.0, 4.639, -3.28], [-4.639, 4.639, -3.28], [0.0, 2.32, -1.64], [0.0, 6.959, -1.64], [-4.639, 6.959, -1.64], [-2.32, 6.959, 0.0], [2.32, 2.32, 0.0], [-2.32, 2.32, 0.0], [-6.959, 4.639, 1.64], [2.32, 4.639, 1.64], [-2.32, 4.639, 1.64], [0.0, 4.639, 3.28], [-4.639, 4.639, 3.28], [0.0, 0.0, 3.28], [0.0, 6.959, 4.92], [-4.639, 6.959, 4.92], [0.0, 2.32, 4.92], [2.3, 2.408, 6.602], [-2.336, 2.122, 6.513], [-2.364, 7.066, 6.59], [2.766, 4.662, 8.293], [-6.639, 4.713, 8.108], [-2.304, 4.552, 8.091], [0.222, 4.632, 9.187], [-3.167, 4.638, 10.735], [-7.657, 4.553, 10.68], [-0.609, 6.977, 10.98], [-5.255, 6.996, 10.969], [0.265, 3.308, 12.244], [-2.93, 6.865, 12.845], [-5.388, 4.675, 12.86], [2.702, 5.685, 13.146], [-6.36, 7.416, 13.621], [-8.405, 5.048, 13.656], [-0.199, 5.916, 13.682], [-2.574, 3.875, 13.709], [-4.076, 5.928, 15.498], [-1.712, 8.17, 15.448], [-0.356, 2.629, 15.41], [1.841, 4.802, 15.788], [-1.192, 5.249, 16.438], [-4.572, 8.813, 16.471], [-3.506, 3.07, 16.512], [-7.013, 6.405, 16.396], [-2.81, 7.049, 18.255], [2.96, 6.008, 18.314], [-5.264, 4.785, 18.352], [0.577, 3.528, 18.409], [0.028, 6.505, 19.198], [-8.208, 5.253, 19.229], [-2.352, 4.173, 19.279], [-5.686, 7.728, 19.101], [-1.75, 8.21, 21.0], [-0.632, 2.47, 21.252], [-3.945, 5.958, 21.134], [1.779, 4.828, 21.053]]}}], "notes_on_the_results": {"notes": ["in cells 1 and 2 the two interfaces together are rich in the semiconductor's anions, as the search could choose among a face's endings and add atoms; a real contact with fewer to draw on could have another barrier", "at electron barriers under 0.12 eV the Fermi level is inside r²SCAN's own conduction band, whose electrons may hold the barrier up", "in 1 of its 2 cells the two crystals have mixed, so the interface isn't abrupt: the barrier there is that of the mixed layer found, and not of the contact's own crystal and face, and the interface energy includes the heat of that reaction, as far as this thin cell and short search let it go", "the search could add or remove atoms at the chemical potentials given, as if from a reservoir, and the interface energy includes what that gained; had the two crystals been their only source, with pure elements left over, the same cells would give 0.51 J/m², or less if those elements reacted in turn", "the calculated gap is 0.2 to 0.4 eV narrower than the measured one"]}, "run_times": ["structure search with the learned potential PET-MAD, 2 runs (85 to 163 atoms): 511 to 525 s each on 16 vCPUs (AMD EPYC, Intel Xeon).", "r²SCAN relaxation in our DFT code (163 atoms): 496 s on 60 vCPUs (Intel Xeon).", "r²SCAN single point in our DFT code (163 atoms): 2,317 s on 60 vCPUs (Intel Xeon).", "r²SCAN relaxation in our DFT code (85 atoms): 115 s on 16 vCPUs (AMD EPYC).", "r²SCAN single point in our DFT code (85 atoms): 238 s on 16 vCPUs (AMD EPYC)."]}